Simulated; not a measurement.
{"material": "HfO2 with Fe on 6.25% of the cation sites and compensating vacancies on 1.56% of the O sites, stress-free", "wanted": "its permittivity, stiffness and piezoelectric constants", "series": ["HfO2 with 2 X on cation sites and 1 anion vacancy, in a cell of 32 formula units, stress-free: the element X changes", "Fluorite oxides with 2 Fe on cation sites and 1 anion vacancy, in a cell of 32 formula units, stress-free: the host changes", "HfO2 with 2n Fe on cation sites and n anion vacancies, in a cell of 32 formula units, stress-free: the number n changes"], "method": "Plane-wave PAW DFT in our DFT code, at 0 K, in a neutral periodic cell of 32 formula units, Hf30Fe2O63, with a smooth cutoff centred at 570 eV (510 in HSE06). Structures were searched with the learned potential PET-MAD, and relaxed on the forces of r²SCAN+rVV10. The cations are in one fixed quasi-random arrangement. Vacancies and guest anions are on the lowest sites that a search of each stress-free phase found. The search for the tetragonal phase leans against forms in which Hf and Zr lose their eighth bond, so such a form can lie lower. The cell's edges are relaxed and its angles held, but for the monoclinic one. The moments of Fe start high and parallel, and there is no Hubbard U. Values in r²SCAN, PBEsol, LDA and HSE06 are each relaxed again in that functional, on its own lattice. Gaps are between the last filled and the first empty level on four k-points that include Γ, after a search for lower electronic states. Optical permittivities and Born charges are by perturbation theory, on k-points that our DFT code refines. The ions' harmonic response, the stiffness and the Berry phases are by finite differences on the k-point (¼, ¼, ¼), and in HSE06 on those four points.", "definitions": "Permittivities are relative and at fixed strain, stiffnesses are at fixed field, and piezoelectric constants are the proper ones. All are those of one domain, with no part from moving walls, hopping defects or a change of phase. Axes 1, 2 and 3 are x, y and z, which lie along or near each cell's a, b and c. In the polar phase a is the long axis, and c points along the polarisation as counted from the fluorite structure. The tetragonal phase has a cell like the fluorite's, and its fourfold axis is that of its largest shift, which is usually a. d33f is along c, with the plane across it clamped. A mean is a third of the trace. The effective polar frequency is that at which one vibration with all the Born charges' strength would give the ions' part of the permittivity. The shifts are means along axis 3, for a field or a strain along it, and linearity is tested only there. Coordinations are Hoppe's effective ones.", "known_errors": ["Mean errors of r²SCAN+rVV10 against measurements at room temperature, with marks that were set beforehand: monoclinic and polar fluorites' static permittivity, 17% on 4 values (mark 25%); bulk yttria-stabilised zirconia's static permittivity, 21% on 4 values (mark 20%) and 44% on 1 change with doping, which misses; doped tetragonal and cubic films' static permittivity, 41% on 6 values (mark 25%), which misses; yttria-stabilised zirconia's optical permittivity, 9% on 1 value (mark 10%).", "For HfO2 and its alloys alone, the sizes were off by these amounts: static permittivity −31 to +145% (8 values).", "For ZrO2 and its alloys alone, the sizes were off by these amounts: static permittivity −11 to +27% (6 values); optical permittivity +9% (1 value).", "Laboratories differ by up to about half on these permittivities. Stiffnesses, piezoelectric constants, strained films and uncompensated vacancies weren't checked against measurements.", "Against denser k-meshes, in one or two doped cells, the semilocal permittivities, stiffnesses and e33 moved by 0.2% at most, and the shears' e by under 2%, but the one k-point splits tetragonal HfO2's two equal principal values by up to 6%.", "In 16 polar cells VASP, along our DFT code's patterns of shifts, differed on average by 2.9% in the ions' part of ε33, 3.7% in e33 and 0.6% in C33.", "In 3 doped hafnias, the standard deviation between two or three quasi-random arrangements was 0 to 2% in the monoclinic phase's mean static permittivity, 1 to 5% in the polar one's, 18 to 39% in the tetragonal one's and 7 to 43% in e33.", "In 5 doped zirconias, the standard deviation between two or three quasi-random arrangements was 0 to 1% in the monoclinic phase's mean static permittivity, 1 to 10% in the polar one's, 2 to 7% in the tetragonal one's and 3 to 32% in e33."], "doubts": ["Some of these results are doubtful; see the notes after them."], "phases": {"polar orthorhombic (Pca2₁)": {"mean_static_permittivity": {"r²SCAN+rVV10": 22.0, "r²SCAN": 22.7, "PBEsol": 23.9, "LDA": 22.7, "HSE06": 21.6}, "static_permittivity_11_22_33": {"r²SCAN+rVV10": [19.1, 23.1, 23.9], "r²SCAN": [19.4, 24.0, 24.6], "PBEsol": [20.6, 25.3, 25.8], "LDA": [19.7, 24.0, 24.2], "HSE06": [18.5, 22.8, 23.4]}, "mean_optical_permittivity": {"r²SCAN+rVV10": 4.83, "r²SCAN": 4.8, "PBEsol": 5.32, "LDA": 5.36, "HSE06": 4.45}, "e33_C_per_m2": {"r²SCAN+rVV10": -1.61, "r²SCAN": -1.56, "PBEsol": -1.64, "LDA": -1.69, "HSE06": -1.52}, "e31_C_per_m2": {"r²SCAN+rVV10": -2.1, "r²SCAN": -2.45, "PBEsol": -2.24, "LDA": -1.83, "HSE06": -2.34}, "e32_C_per_m2": {"r²SCAN+rVV10": -1.69, "r²SCAN": -1.76, "PBEsol": -1.76, "LDA": -1.63, "HSE06": -1.63}, "e15_C_per_m2": {"r²SCAN+rVV10": -0.34, "r²SCAN": -0.38, "PBEsol": -0.33, "LDA": -0.27, "HSE06": -0.37}, "e24_C_per_m2": {"r²SCAN+rVV10": 0.57, "r²SCAN": 0.56, "PBEsol": 0.6, "LDA": 0.65, "HSE06": 0.5}, "d33_pm_per_V": {"r²SCAN+rVV10": -2.3, "r²SCAN": -2.0, "PBEsol": -2.4, "LDA": -2.7, "HSE06": -2.1}, "d31_pm_per_V": {"r²SCAN+rVV10": -4.5, "r²SCAN": -6.5, "PBEsol": -5.3, "LDA": -3.2, "HSE06": -6.4}, "d32_pm_per_V": {"r²SCAN+rVV10": -2.1, "r²SCAN": -2.1, "PBEsol": -2.3, "LDA": -2.0, "HSE06": -1.7}, "d15_pm_per_V": {"r²SCAN+rVV10": -4.2, "r²SCAN": -5.2, "PBEsol": -4.4, "LDA": -3.2, "HSE06": -5.2}, "d24_pm_per_V": {"r²SCAN+rVV10": 6.5, "r²SCAN": 6.4, "PBEsol": 7.4, "LDA": 7.7, "HSE06": 5.6}, "d33f_pm_per_V": {"r²SCAN+rVV10": -4.15, "r²SCAN": -4.07, "PBEsol": -4.49, "LDA": -4.37, "HSE06": -3.9}, "C11_C22_C33_GPa": {"r²SCAN+rVV10": [358, 392, 393], "r²SCAN": [324, 385, 391], "PBEsol": [335, 369, 372], "LDA": [381, 391, 389], "HSE06": [317, 393, 396]}, "C23_C13_C12_GPa": {"r²SCAN+rVV10": [125, 100, 133], "r²SCAN": [120, 87, 116], "PBEsol": [119, 97, 125], "LDA": [131, 117, 149], "HSE06": [121, 82, 114]}, "C44_C55_C66_GPa": {"r²SCAN+rVV10": [86, 82, 125], "r²SCAN": [84, 75, 119], "PBEsol": [79, 75, 116], "LDA": [83, 85, 127], "HSE06": [86, 74, 118]}, "Hill_bulk_and_shear_moduli_GPa": {"r²SCAN+rVV10": [206, 108], "r²SCAN": [192, 104], "PBEsol": [194, 100], "LDA": [217, 108], "HSE06": [191, 105]}, "gap_eV": {"r²SCAN+rVV10": 1.91, "r²SCAN": 1.9, "PBEsol": 0.91, "LDA": 0.68, "HSE06": 3.74}, "lattice_constants_A": {"r²SCAN+rVV10": [5.221, 5.01, 5.048], "r²SCAN": [5.241, 5.023, 5.064], "PBEsol": [5.22, 5.01, 5.046], "LDA": [5.17, 4.969, 5.001], "HSE06": [5.242, 5.027, 5.067]}, "what_explains_them_in_r²SCAN+rVV10": {"volume_per_cation_site_A3": 33.01, "density_g_per_cm3": 10.178, "by_element": {"Fe": {"coordination": 5.4, "bond_A": 2.044, "bader_charge_e": 1.86, "mean_born_charge_e": 3.65, "shift_against_O_pm_per_MV_per_cm": 1.51, "shift_against_O_pm_per_percent_of_strain": -2.84}, "Hf": {"coordination": 6.7, "bond_A": 2.126, "bader_charge_e": 2.73, "mean_born_charge_e": 5.2, "shift_against_O_pm_per_MV_per_cm": 0.73, "shift_against_O_pm_per_percent_of_strain": -1.02}, "O": {"coordination": 3.4, "bond_A": 2.121, "bader_charge_e": -1.36, "mean_born_charge_e": -2.59}}, "largest_shear_stress_that_the_held_shape_leaves_GPa": 0.9, "anions'_mean_polar_shift_A": 0.267, "moment_muB": 10.0, "vacancies'_and_guest_anions'_sites": [{"what": "anion vacancy", "bonded_sites": ["Fe", "Hf", "Hf"], "nearest_dopant_A": 2.0}], "effective_polar_frequency_per_cm": 301, "ions'_part_of_the_permittivity_33": {"linear": 19.1, "between fields of ±1 MV/cm": 19.1}, "with_the_ions_clamped": {"e33_C_per_m2": 0.59, "C33_GPa": 448}, "ions'_part_of_e33_C_per_m2": {"linear": -2.2, "between strains of ±0.5%": -2.21}}}, "tetragonal (P4₂/nmc)": {"mean_static_permittivity": {"r²SCAN+rVV10": 30.9, "r²SCAN": 31.6, "PBEsol": 32.3, "LDA": 31.9, "HSE06": 29.7}, "static_permittivity's_principal_values": {"r²SCAN+rVV10": [19.6, 29.6, 43.4], "r²SCAN": [19.7, 30.2, 44.9], "PBEsol": [20.8, 31.2, 44.9], "LDA": [20.4, 29.5, 45.7], "HSE06": [19.2, 28.3, 41.6]}, "mean_optical_permittivity": {"r²SCAN+rVV10": 4.79, "r²SCAN": 4.76, "PBEsol": 5.26, "LDA": 5.31, "HSE06": 4.43}, "Hill_bulk_and_shear_moduli_GPa": {"r²SCAN+rVV10": [202, 76]}, "gap_eV": {"r²SCAN+rVV10": 2.18, "r²SCAN": 2.21, "PBEsol": 1.19, "LDA": 0.92, "HSE06": 4.12}, "lattice_constants_A": {"r²SCAN+rVV10": [5.164, 5.055, 5.07], "r²SCAN": [5.186, 5.067, 5.084], "PBEsol": [5.161, 5.054, 5.072], "LDA": [5.107, 5.011, 5.029], "HSE06": [5.183, 5.069, 5.085]}, "share_of_Hf_and_Zr_with_eight_bonds_of_those_that_vacancies_allow": {"r²SCAN+rVV10": 0.38, "r²SCAN": 0.34, "PBEsol": 0.34, "LDA": 0.42, "HSE06": 0.34}, "what_explains_them_in_r²SCAN+rVV10": {"volume_per_cation_site_A3": 33.09, "density_g_per_cm3": 10.153, "by_element": {"Fe": {"coordination": 4.2, "bond_A": 1.931, "bader_charge_e": 1.83, "mean_born_charge_e": 3.41, "shift_against_O_pm_per_MV_per_cm": 1.29}, "Hf": {"coordination": 6.7, "bond_A": 2.132, "bader_charge_e": 2.73, "mean_born_charge_e": 5.21, "shift_against_O_pm_per_MV_per_cm": 1.05}, "O": {"coordination": 3.3, "bond_A": 2.12, "bader_charge_e": -1.36, "mean_born_charge_e": -2.59}}, "largest_shear_stress_that_the_held_shape_leaves_GPa": 0.4, "anions'_mean_tetragonal_shift_along_a_b_c_A": [0.27, 0.01, 0.06], "moment_muB": 10.0, "vacancies'_and_guest_anions'_sites": [{"what": "anion vacancy", "bonded_sites": ["Fe", "Hf", "Hf", "Hf"], "nearest_dopant_A": 2.1}], "effective_polar_frequency_per_cm": 243, "ions'_part_of_the_permittivity_33": {"linear": 25.9, "between fields of ±1 MV/cm": 26.0}}}, "monoclinic (P2₁/c)": {"mean_static_permittivity": {"r²SCAN+rVV10": 17.6, "r²SCAN": 18.0, "PBEsol": 18.8, "LDA": 18.1, "HSE06": 17.3}, "static_permittivity's_principal_values": {"r²SCAN+rVV10": [14.9, 18.4, 19.6], "r²SCAN": [15.4, 18.7, 20.0], "PBEsol": [16.0, 19.5, 21.0], "LDA": [15.2, 18.7, 20.3], "HSE06": [15.0, 17.8, 18.9]}, "mean_optical_permittivity": {"r²SCAN+rVV10": 4.67, "r²SCAN": 4.63, "PBEsol": 5.11, "LDA": 5.16, "HSE06": 4.3}, "Hill_bulk_and_shear_moduli_GPa": {"r²SCAN+rVV10": [194, 98]}, "gap_eV": {"r²SCAN+rVV10": 1.95, "r²SCAN": 1.94, "PBEsol": 0.95, "LDA": 0.68, "HSE06": 3.77}, "lattice_constants_A": {"r²SCAN+rVV10": [5.263, 5.092, 5.158], "r²SCAN": [5.293, 5.114, 5.159], "PBEsol": [5.272, 5.097, 5.154], "LDA": [5.217, 5.049, 5.118], "HSE06": [5.298, 5.125, 5.153]}, "what_explains_them_in_r²SCAN+rVV10": {"angles_deg": [90.0, 90.0, 99.3], "volume_per_cation_site_A3": 34.11, "density_g_per_cm3": 9.851, "by_element": {"Fe": {"coordination": 5.4, "bond_A": 2.037, "bader_charge_e": 1.86, "mean_born_charge_e": 3.61, "shift_against_O_pm_per_MV_per_cm": 0.72}, "Hf": {"coordination": 6.7, "bond_A": 2.121, "bader_charge_e": 2.72, "mean_born_charge_e": 5.13, "shift_against_O_pm_per_MV_per_cm": 0.5}, "O": {"coordination": 3.4, "bond_A": 2.118, "bader_charge_e": -1.35, "mean_born_charge_e": -2.56}}, "largest_shear_stress_that_the_held_shape_leaves_GPa": 0.4, "moment_muB": 10.0, "vacancies'_and_guest_anions'_sites": [{"what": "anion vacancy", "bonded_sites": ["Fe", "Hf", "Hf"], "nearest_dopant_A": 2.1}], "effective_polar_frequency_per_cm": 342, "ions'_part_of_the_permittivity_33": {"linear": 13.6, "between fields of ±1 MV/cm": 13.6}}}}, "changes": {"from": "HfO2, stress-free", "the polar phase's mean static permittivity": {"r²SCAN+rVV10": 1.1, "r²SCAN": 1.1, "PBEsol": 1.6, "LDA": 1.6, "HSE06": 0.8, "methods_agree_on_the_sign": "yes"}, "the polar phase's e33, in C/m²": {"r²SCAN+rVV10": -0.21, "r²SCAN": -0.29, "PBEsol": -0.3, "LDA": -0.22, "HSE06": -0.22, "methods_agree_on_the_sign": "yes"}, "the polar phase's d33 with its plane clamped, in pm/V": {"r²SCAN+rVV10": -0.73, "r²SCAN": -0.97, "PBEsol": -1.07, "LDA": -0.73, "HSE06": -0.79, "methods_agree_on_the_sign": "yes"}, "the tetragonal phase's mean static permittivity": {"r²SCAN+rVV10": -48.7, "r²SCAN": -90.5, "PBEsol": -53.1, "LDA": -24.3, "HSE06": -51.6, "methods_agree_on_the_sign": "yes"}, "the monoclinic phase's mean static permittivity": {"r²SCAN+rVV10": 0.3, "r²SCAN": 0.4, "PBEsol": 0.6, "LDA": 0.6, "HSE06": 0.3, "methods_agree_on_the_sign": "yes"}}, "r²SCAN+rVV10_structure_of_the_polar_phase": {"cell_A": [[10.443, 0.0, 0.0], [0.0, 10.019, 0.0], [0.0, 0.0, 10.096]], "fractional_positions": {"Fe": "0.9799 0.0040 0.9920; 0.7839 0.4692 0.7328", "Hf": "0.9825 0.9898 0.5035; 0.0119 0.7586 0.7565; 0.0175 0.7613 0.2490; 0.9787 0.4905 0.9964; 0.9852 0.4927 0.4975; 0.0178 0.2557 0.7513; 0.0165 0.2564 0.2474; 0.7657 0.9869 0.7510; 0.7708 0.9946 0.2510; 0.7430 0.7677 0.0172; 0.7342 0.7570 0.5004; 0.7671 0.4912 0.2520; 0.7343 0.2588 0.9999; 0.7350 0.2574 0.4996; 0.4848 0.9911 0.9968; 0.4833 0.9951 0.4982; 0.4980 0.7641 0.7408; 0.5153 0.7588 0.2502; 0.4871 0.4907 0.0029; 0.4865 0.4901 0.5035; 0.5189 0.2604 0.7528; 0.5166 0.2591 0.2509; 0.2593 0.9934 0.7521; 0.2665 0.9901 0.2490; 0.2303 0.7594 0.0022; 0.2295 0.7582 0.5005; 0.2669 0.4901 0.7519; 0.2664 0.4906 0.2502; 0.2331 0.2577 0.0020; 0.2337 0.2584 0.4992", "O": "0.8593 0.8479 0.8739; 0.8800 0.8504 0.6259; 0.8676 0.8547 0.3761; 0.8854 0.8583 0.1270; 0.9103 0.5906 0.8191; 0.8155 0.5847 0.5656; 0.9346 0.5898 0.3189; 0.8151 0.5906 0.0721; 0.8699 0.3460 0.8710; 0.8879 0.3497 0.6204; 0.8673 0.3538 0.3729; 0.8831 0.3561 0.1228; 0.9343 0.0836 0.8133; 0.8136 0.0862 0.5709; 0.9346 0.0908 0.3246; 0.8185 0.0905 0.0699; 0.6158 0.8620 0.8742; 0.6280 0.8951 0.6264; 0.6166 0.8939 0.3761; 0.6346 0.9000 0.1267; 0.5715 0.6572 0.5808; 0.6838 0.6611 0.3200; 0.5725 0.6597 0.0690; 0.6189 0.3953 0.8774; 0.6391 0.3922 0.6294; 0.6176 0.3954 0.3778; 0.6337 0.3939 0.1280; 0.6794 0.1505 0.8259; 0.5656 0.1628 0.5689; 0.6839 0.1612 0.3196; 0.5655 0.1601 0.0697; 0.3592 0.8560 0.8724; 0.3762 0.8591 0.6216; 0.3660 0.8538 0.3740; 0.3883 0.8555 0.1219; 0.4422 0.5915 0.8224; 0.3211 0.5947 0.5762; 0.4348 0.5901 0.3236; 0.3182 0.5907 0.0721; 0.3679 0.3554 0.8765; 0.3857 0.3563 0.6269; 0.3679 0.3561 0.3770; 0.3831 0.3542 0.1266; 0.4357 0.0849 0.8159; 0.3144 0.0900 0.5692; 0.4349 0.0898 0.3196; 0.3186 0.0876 0.0669; 0.1098 0.8963 0.8817; 0.1286 0.8934 0.6296; 0.1165 0.8958 0.3790; 0.1411 0.8854 0.1330; 0.1786 0.6578 0.8210; 0.0655 0.6592 0.5734; 0.1825 0.6575 0.3237; 0.0640 0.6572 0.0683; 0.1165 0.3970 0.8746; 0.1361 0.3952 0.6252; 0.1168 0.3931 0.3739; 0.1329 0.3933 0.1245; 0.1859 0.1641 0.8195; 0.0669 0.1593 0.5696; 0.1853 0.1608 0.3168; 0.0668 0.1552 0.0672"}}, "notes_on_the_results": {"doubts": ["In every method the tetragonal cell has distorted with the cell's own period, and only 34 to 42% of the Hf and Zr that could have eight bonds keep them. That can halve its permittivity."]}, "run_times": ["one phase's search with PET-MAD, and its r²SCAN+rVV10 relaxations in our DFT code, 3 runs (95 atoms): 1,598 to 2,025 s each on 4 vCPUs (AMD EPYC).", "one phase's search with PET-MAD, and its r²SCAN+rVV10 relaxations in our DFT code, 3 runs (95 atoms): 2,189 to 4,194 s each on 8 vCPUs (AMD EPYC).", "r²SCAN+rVV10 relaxations and responses to fields and strains, for 3 phases, in our DFT code (95 atoms): 588 s on one H100.", "the phases relaxed again in r²SCAN, in our DFT code, with steps from PET-MAD (95 atoms): 1,041 s on 4 vCPUs (AMD EPYC).", "r²SCAN relaxations and responses to fields and strains, for 3 phases, in our DFT code (95 atoms): 370 s on one H200.", "the phases relaxed again in PBEsol, in our DFT code, with steps from PET-MAD (95 atoms): 529 s on 4 vCPUs (AMD EPYC).", "PBEsol relaxations and responses to fields and strains, for 3 phases, in our DFT code (95 atoms): 4,801 s on 8 vCPUs (AMD EPYC).", "the phases relaxed again in LDA, in our DFT code, with steps from PET-MAD (95 atoms): 436 s on 4 vCPUs (AMD EPYC).", "LDA relaxations and responses to fields and strains, for 3 phases, in our DFT code (95 atoms): 4,583 s on 8 vCPUs (AMD EPYC).", "HSE06 relaxations and responses to fields and strains, for 3 phases, in our DFT code (95 atoms): 1,145 s on one H200."]}